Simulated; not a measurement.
{"formula": "CeOI2", "space_group": "R3m", "property": "Bader charges", "method": {"name": "r²SCAN+rVV10, with Bader's analysis of the density", "program": "our DFT code", "known_error": "In our tests on over 100 crystals, our DFT code's and VASP's mean charges of an element differed by 0.01 e in the median, and by about 0.3 e at most, in perchlorates, where our DFT code's match a calculation with all the electrons."}, "notes": ["A Bader charge is not an oxidation state: in a salt it's usually smaller, and in an alloy it also counts how the atoms share the space.", "Our own script averages the atoms' charges, and gives any maximum of the density on a bond between two like atoms of a non-metal or metalloid to those atoms.", "The values leave out spin–orbit coupling.", "The remaining notes are on the crystal's structure and ground state.", "With spin–orbit coupling a gap in r²SCAN+rVV10 is usually too narrow, so it needn't be nearer the real one than the gap without."], "caution": "The crystal's structure or ground state is in some doubt; see the notes after the results.", "structure": {"cell": {"a": 3.932, "c": 24.424}, "sites": [["Ce", "3a", 0, 0, 0], ["O", "3a", 0, 0, 0.3333], ["I", "3a", 0, 0, 0.57], ["I", "3a", 0, 0, 0.7633]], "relaxed_in": "r²SCAN+rVV10", "starting_structure": "a calculated one from the Alexandria database"}, "values": {"mean_charges_e": {"Ce": 2.1, "O": -1.19, "I": -0.46}, "mean_basin_volumes_Å3": {"Ce": 17.5, "O": 12.2, "I": 39.7}}, "ground_state": {"method": "r²SCAN+rVV10", "program": "our DFT code", "energy_above_hull_meV_per_atom": 30, "magnetic_order": "none"}, "notes_on_the_results": {"notes": ["The remaining notes are on the crystal's structure and ground state.", "The crystal's relaxation began in space group Cm with 4 atoms in the primitive cell, and ended within 0.03 Å of the higher symmetry of space group R3m.", "In r²SCAN+rVV10, a gap as narrow as this crystal's is often half the real one, or less.", "Spin–orbit coupling takes the ground state's density of states at the Fermi level from 0.00 to 0.76 per eV per atom."]}, "run_times": {"this_property": ["Our DFT code, r²SCAN+rVV10 single point with Bader charges (4 atoms, 384 k-points): 57 s on 4 vCPUs (Intel Xeon)."]}}